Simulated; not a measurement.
{"formula": "NaAcNbN3", "space_group": "C2/c", "property": "band gap", "method": {"name": "HSE06, without phonons or spin–orbit coupling, but for the values that name the coupling", "program": "dft", "known_error": "In our tests on 150 semiconductors to which it gave 1 to 4 eV, HSE06 missed the measured gap by 0.3 eV on average, and was up to about 1 eV too narrow in ionic ones."}, "notes": ["The change that spin–orbit coupling makes to the gap is from HSE06 made self-consistent with it.", "Coordinates of k are in the reciprocal axes of the conventional cell."], "values": {"band_gap_eV": 1.7, "gap_type": "indirect", "valence_top_at": "Γ", "conduction_bottom_at": "zone-boundary point k = (0, 1, 0)", "least_direct_gap_eV": 1.87, "least_direct_gap_at": "zone-boundary point k = (0, 1, 0)", "band_gap_with_spin_orbit_eV": 1.71, "least_direct_gap_with_spin_orbit_eV": 1.84}, "structure": {"cell": {"a": 5.778, "b": 11.418, "c": 5.626, "beta": 102.73}, "sites": [["Na", "4e", 0, 0.0663, 0.25], ["Ac", "4e", 0, 0.7556, 0.25], ["Nb", "4e", 0, 0.4511, 0.25], ["N", "4e", 0, 0.2763, 0.25], ["N", "8f", 0.209, 0.4435, 0.9819]], "relaxed_in": "r²SCAN", "starting_structure": "a calculated one from the Alexandria database"}, "ground_state": {"method": "r²SCAN", "program": "dft", "energy_above_hull_meV_per_atom": 7, "band_gap_eV": 1.19, "band_gap_with_spin_orbit_eV": 1.21, "magnetic_order": "none"}, "run_times": {"this_property": ["HSE06 single point with band energies, 2 runs (12 atoms): 13 s (3×3×3 k-mesh, bands at 1 k-point) and 76 s (90 k-points, bands at 5 k-points) on 16 vCPUs (Intel Xeon).", "HSE06+SOC single point with band energies (12 atoms, 3×3×3 k-mesh, bands at 1 k-point): 5.2 min on 32 vCPUs (Intel Xeon).", "Together these used 3.2 vCPU-hours."]}}